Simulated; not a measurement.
{"formula": "PbAlOsO6", "space_group": "P312", "property": "refractive index and optical absorption", "method": {"name": "r²SCAN by independent particles, moved to HSE06's gap, without excitons, local fields, phonons or spin–orbit coupling", "program": "dft", "known_error": "In our test on PbTe, whose gap spin–orbit coupling nearly closes, this method falsely made it a solar cell of 28% efficiency."}, "notes": ["Spin–orbit coupling, which is left out, may change the gap and this spectrum.", "The onsets share the error of HSE06's gap. In our one test on a magnet of a 4d or 5d metal HSE06's gap was about 2 eV wider than the measured one, and in 44 magnetic insulators of 3d metals it missed by 0.7 eV on average.", "The remaining notes are on the crystal's structure and ground state.", "With spin–orbit coupling a gap in r²SCAN is usually too narrow, so it needn't be nearer the real one than the gap without.", "The magnetic orders were compared without spin–orbit coupling, which is strong on Os, and can change which is lowest.", "r²SCAN can choose the wrong magnetic order, or give one to a crystal that really has none."], "caution": "Some of these results are doubtful; see the notes after them.", "structure": {"cell": {"a": 5.059, "c": 5.188}, "sites": [["Pb", "1a", 0, 0, 0], ["Al", "1d", "1/3", "2/3", 0.5], ["Os", "1f", "2/3", "1/3", 0.5], ["O", "6l", 0.3879, 0.0012, 0.7032]], "relaxed_in": "r²SCAN", "starting_structure": "a calculated one from the Alexandria database"}, "values": {"refractive_index_at_long_wavelengths": 3.35, "electronic_permittivity": 11.2, "refractive_index_at_589_nm": 2.72, "refractive_index_at_589_nm_by_polarisation": {"across c": 2.83, "along c": 2.76}, "birefringence_at_long_wavelengths": 0.268, "birefringence_at_589_nm": 0.077, "abbe_number": null, "onset_of_direct_absorption_at_1_per_μm_eV": 0.89, "onset_above_band_gap_eV": 0.27, "onset_of_direct_absorption_at_10_per_μm_eV": 1.11, "direct_absorption_at_589_nm_per_μm": 42, "efficiency_of_an_ideal_solar_cell_0.5_μm_thick_by_direct_absorption_percent": 16.2}, "ground_state": {"method": "r²SCAN", "program": "dft", "energy_above_hull_meV_per_atom": 33, "magnetic_order": "antiferromagnetic"}, "notes_on_the_results": {"notes": ["Spin–orbit coupling takes much of r²SCAN's gap, so this spectrum, which lacks it, may be far from the real one.", "Every transition is moved up by 0.67 eV, which makes the least direct gap 0.89 eV, as in HSE06. The band gap in HSE06 is 0.61 eV, and without phonons nothing is absorbed between the two.", "The transition across r²SCAN's least direct gap is weak: its Kane energy 2|p|²/m is 0.03 eV, as a mean over polarisations (0.04 across c and 0.00 along c). The first transition at that point whose mean Kane energy is 1 eV or more lies 0.73 eV higher.", "The polarisations' onsets lie close together: their spread, from where one reaches 1 per μm to where all do, is 0.04 eV.", "Up to 8 eV, the mean ε₂, smoothed by 0.1 eV, has peaks of 12 at 1.7 eV and 7.2 at 3.9 eV.", "Light of 589 nm lies above the direct gap, so the index there is the real part of a complex one, which we haven't tested and which can change fast with the wavelength. The mean index doesn't rise from 656 nm to 486, where it is 3.03 and 2.31, so it has no Abbe number.", "Sunlight (AM1.5G) offers 61.8 mA/cm² above the band gap of 0.61 eV, of which a film 500 nm thick on a mirror, with no reflection at its front, absorbs 52.0 by direct transitions. With only the radiative loss of a perfect absorber with that gap, a film's efficiency would be 16.2%. That is as uncertain as the absorption near the edge.", "The shift exceeds the gap that it corrects, so the strength of the absorption near the edge is uncertain. Where that absorption is strong, the index is uncertain too, even at long wavelengths. In a magnet one shift for all transitions is crude, and those within an ion's own shell, which colour many such crystals, are missing. With Pb, spin–orbit coupling could lower the edge by anything from almost nothing to about 1.2 eV, and no value from this spectrum is corrected for that. If p, d or f levels of Pb and Os form a band edge, spin–orbit coupling mixes them, which can brighten a weak or forbidden transition, though not one that parity forbids.", "HSE06 can hold up moments and open a false gap in a compound of a 4d or 5d metal that is really a metal, as many ruthenates and molybdates are.", "The remaining notes are on the crystal's structure and ground state.", "Without a U, the gap in r²SCAN of a compound with moments on an open d shell can be several times too narrow."]}, "run_times": {"this_property": ["HSE06 single point with band energies, 3 runs (18 atoms, 32 k-points, bands at 3 k-points, spin-polarised): 52 to 78 s each on 16 vCPUs, summing to 3.1 min.", "PBEsol+U single point, 6 runs (18 atoms, 12 k-points, spin-polarised): 4 to 7 s each on 4 vCPUs (Intel Xeon), summing to 37 s.", "PBEsol+U search for the lowest filling of the orbitals (18 atoms, 12 k-points, spin-polarised, light settings): 64 s on 4 vCPUs (Intel Xeon).", "r²SCAN single point with independent-particle optics (18 atoms, 500 k-points, 131 bands, k·p interpolation between the k-points, spin-polarised): 61 s on 16 vCPUs (Intel Xeon).", "r²SCAN single point with independent-particle optics (18 atoms, 500 k-points, 1 k-point for the optics, 31 empty bands, spin-polarised): 28 s on 16 vCPUs (Intel Xeon).", "Together these used 80 vCPU-minutes."]}}